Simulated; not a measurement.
{"formula": "C7H5FO2", "space_group": "P2_1/c", "property": "spin–orbit splittings at the band edges", "method": {"name": "r²SCAN with spin–orbit coupling", "program": "dft", "known_error": "In our tests on 11 semiconductors with no atom heavier than tellurium, r²SCAN's split-off energies were typically 5% under the measured ones (in Carrier and Wei, arXiv:cond-mat/0403409), while its gaps are usually too narrow, and its spin splittings have had only one test against measurement (Sakano et al., arXiv:1205.3005)."}, "notes": ["The bands, and so the gap, were made self-consistent with spin–orbit coupling, with no atom moved.", "The crystal has an inversion, which with time reversal keeps every level twofold, so no band's spins are split.", "Coordinates of k are in the reciprocal axes of the conventional cell.", "The remaining notes are on the crystal's structure and ground state.", "In a crystal of molecules, the gap in r²SCAN+rVV10 was typically 35 to 45% narrower than by G₀W₀ in our tests."], "values": {"r²SCAN_gap_without_the_coupling_eV": 3.6, "r²SCAN_gap_with_the_coupling_eV": 3.6, "valence_top_at": "near k = (0.33, 0, 0)", "conduction_bottom_at": "near k = (0.5, 0.47, 0)", "valence_spin_splitting_meV": 0, "valence_spin_splitting_coefficient_α_eV_Å": 0, "conduction_spin_splitting_meV": 0, "conduction_spin_splitting_coefficient_α_eV_Å": 0}, "structure": {"cell": {"a": 6.337, "b": 3.62, "c": 25.312, "beta": 103.29}, "sites": [["C", "4e", 0.0467, 0.4024, 0.3657], ["C", "4e", 0.057, 0.6776, 0.6877], ["C", "4e", 0.0584, 0.6679, 0.5932], ["C", "4e", 0.2646, 0.6736, 0.2], ["C", "4e", 0.2673, 0.6797, 0.104], ["C", "4e", 0.3662, 0.604, 0.1582], ["C", "4e", 0.3721, 0.5982, 0.0591], ["H", "4e", 0.0201, 0.108, 0.9486], ["H", "4e", 0.0246, 0.1242, 0.7798], ["H", "4e", 0.2074, 0.5218, 0.3751], ["H", "4e", 0.3485, 0.6098, 0.2413], ["H", "4e", 0.3469, 0.6588, 0.9827], ["O", "4e", 0.267, 0.7277, 0.0118], ["O", "4e", 0.4579, 0.5795, 0.9349], ["F", "4e", 0.4326, -0.0391, 0.3283]], "relaxed_in": "r²SCAN+rVV10", "starting_structure": "a measured one from the Crystallography Open Database"}, "ground_state": {"method": "r²SCAN+rVV10", "program": "dft", "energy_above_hull_meV_per_atom": 234, "magnetic_order": "none"}, "notes_on_the_results": {"notes": ["Without the coupling, neither edge is a threefold level that lies clear of the other bands, so no split-off energy is given.", "The remaining notes are on the crystal's structure and ground state.", "Its volume ends 8% smaller than in the measured structure from which it began. The calculation leaves out thermal and zero-point expansion."]}, "run_times": {"this_property": ["r²SCAN single point, 2 runs (60 atoms): 4 s (20 k-points) and 9 s (80 k-points) on 16 vCPUs (AMD EPYC).", "r²SCAN single point with band energies, 2 runs (60 atoms, 20 k-points): 16 s (bands at 32 k-points) and 32 s (bands at 55 k-points) on 16 vCPUs (Intel Xeon).", "r²SCAN+SOC single point with band energies (60 atoms, 20 k-points, with a search for the band edges over many further k-points): 36 s on 16 vCPUs (Intel Xeon).", "Together these used 26 vCPU-minutes."]}}